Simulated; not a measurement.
{"film": "amorphous Si₄O₅N₂", "gas": "Ar", "method": "Plane-wave PAW DFT in VASP 6.6.1, at Γ, in fixed periodic cells with one neutral molecule or atom of the gas. The learned potential PET-MAD-S 1.6, with D3, proposed the sites and paths, and chose the optimiser's steps. Any structure here was then relaxed on r²SCAN+rVV10's own forces, with a cutoff of 400 eV and VASP's standard PAW datasets for most non-metals. Those settings also gave the vibrations, and leave multiple bonds such as N₂'s about 1% too long. Energies are single points at those structures, with more accurate datasets and a cutoff of 600 eV, in r²SCAN+rVV10, rev-vdW-DF2, PBE0-D3(BJ) and r²SCAN. The last lacks long-range dispersion, and any of them may prefer another site or path than the first's. Spin is assumed to be absent. Energies have no zero-point or thermal term, unless they say so.", "cells": "The film is modelled by 6 periodic cells, with no surface, which were chosen from 32 for a low energy, a wide gap and few dangling bonds. First learned NEP potentials quenched them from the melt at a median of about 4 K/ps and a chosen density, with springs against gas molecules, and the learned PET-MAD-S 1.6 annealed those. r²SCAN, in an earlier build of our DFT code, then aged each by keeping whichever of over 100 local disturbances lowered it, and r²SCAN+rVV10 relaxed it to zero stress. This case tried 5 of them, with their atoms relaxed again in VASP.", "check_against_measurements": "This case has no verdict of its own. r²SCAN+rVV10's medians, with zero-point energy, were compared with measurements by marks that were set beforehand. For He, Ne, H₂, O₂, Ar and N₂ in plain, melt-quenched amorphous SiO₂ they're 0.07 eV from silica glass's heats of solution on average, and five bind too strongly. That passes the mark of 0.1 eV, but is 64% of their mean size, so it shows little more than that they're small. SiO₂ of ordinary density that was built by bond switching does the same.", "known_errors": "These are in r²SCAN+rVV10, with percentages of the values' mean size. A case's cells scatter by 0.12 eV (33%) on average, as a standard deviation, so a median of five is itself rough. In cells of 22 films, nearly all of light elements, eight k-points, relaxing at the final settings, or single points in a second code (our DFT code) each moved the value by at most 0.006 eV (under 2%) on average, as did eight copies of the cell with one molecule, in the learned potential. A harder search from another seed found a site more than 0.05 eV lower in 1 of 30 cells, by 0.38 eV (57% of that one).", "film_alone": {"atoms_in_a_cell": {"N": 20, "O": 50, "Si": 40}, "density_g_per_cm3": 2.5, "median_gap_at_Γ_eV": {"r²SCAN+rVV10": 4.25, "rev-vdW-DF2": 3.69, "PBE0-D3(BJ)": 6.07, "r²SCAN": 4.33}}, "definitions": "A cell's energy of solution is that of moving one molecule or atom from the vacuum to the lowest site found in that cell, and is negative where it binds. The gas has to stay whole, with no new covalent bond, though it may bind to a metal's ion, and H₂O, NH₃, HF and H₂ to any cation. The potential relaxed it from dozens of starts in each cell, and r²SCAN+rVV10 from the lowest few of those. A real film also has rare sites that cells so small lack, which could hold the first of a gas more tightly. The gas's vibrations are harmonic, with the film held. One whose force constant is negative or under 0.05 eV/Å² is listed as soft, and is raised to that wherever it's used. The film's strain energy is that of its atoms as they stand, with the gas taken away, minus the relaxed film's. Two of the film's atoms count as bonded up to 0.33 Å beyond their covalent radii's sum, but not a metal to a metal, Si or Ge, nor two cations that only share an edge. A bond is listed as broken or made only if their distance also changes by more than 0.5 Å.", "cells_with_a_value": 5, "median_energy_of_solution_eV": {"r²SCAN+rVV10": -0.1, "rev-vdW-DF2": -0.02, "PBE0-D3(BJ)": -0.04, "r²SCAN": 0.15}, "methods_with_dispersion_agree": {"on_the_sign": true, "spread_eV": 0.08, "as_a_percent_of_r²SCAN+rVV10's": 80}, "r²SCAN+rVV10's_median_with_the_gas's_zero-point_energy_eV": -0.08, "by_cell": {"cell 1": {"energy_above_the_free_gas_eV": {"r²SCAN+rVV10": -0.27, "rev-vdW-DF2": -0.23, "PBE0-D3(BJ)": -0.23, "r²SCAN": -0.05}, "r²SCAN+rVV10": {"zero-point_energy_above_the_free_gas's_eV": 0.01, "gas's_wavenumbers_per_cm": [50, 70, 80], "nearest_contacts_Å": "Ar···O 3.17, Ar···O 3.22, Ar···O 3.27, Ar···O 3.33, Ar···O 3.36, Ar···O 3.45", "gas's_Bader_charge": 0.0, "from_its_centre_to_the_untouched_film's_nearest_atom_Å": 3.15, "film's_largest_move_Å": "O 0.02", "film's_strain_energy_eV": 0.0, "film's_bonds_changed": "none", "film's_atoms_within_4_Å_of_that_centre": "O 0.94 1.04 2.85; O -0.90 2.38 -1.98; O -1.60 -2.01 -2.03; O 2.42 -2.28 0.07; O -1.70 -2.55 1.38; O 1.85 2.74 1.00; O 3.39 0.05 -0.92; O -2.45 -0.39 2.52; Si -2.93 -1.53 1.47; N -3.51 -1.17 -0.13; Si -3.07 -1.36 -1.78; Si 3.61 -1.17 0.15; O 0.07 -1.30 3.71; N -2.99 0.23 -2.56; Si 1.74 2.42 2.58; Si -2.10 1.77 -2.90"}}, "cell 2": {"energy_above_the_free_gas_eV": {"r²SCAN+rVV10": -0.03, "rev-vdW-DF2": 0.07, "PBE0-D3(BJ)": 0.04, "r²SCAN": 0.22}, "r²SCAN+rVV10": {"zero-point_energy_above_the_free_gas's_eV": 0.02, "gas's_wavenumbers_per_cm": [60, 80, 170], "nearest_contacts_Å": "Ar···O 2.85, Ar···O 2.93, Ar···O 3.12, Ar···O 3.16, Ar···O 3.18, Ar···Si 3.19", "gas's_Bader_charge": 0.0, "from_its_centre_to_the_untouched_film's_nearest_atom_Å": 2.71, "film's_largest_move_Å": "O 0.15", "film's_strain_energy_eV": 0.05, "film's_bonds_changed": "none", "film's_atoms_within_4_Å_of_that_centre": "O -0.94 2.43 -1.16; O -0.08 -1.65 2.41; O 2.29 -0.57 2.04; O 0.00 0.85 -3.05; O -0.82 -3.05 -0.33; Si 1.47 -1.97 2.03; O -2.31 0.47 -2.20; O 0.84 -2.28 -2.16; Si 0.73 -3.08 -0.75; N 1.83 -2.71 0.54; Si -1.31 1.69 -2.58; O 2.35 1.39 -2.05; O -1.60 0.27 3.04; Si 0.19 3.53 -0.75; N 1.83 3.13 -0.07; O 3.57 0.83 0.16; Si 3.06 2.08 -0.76; Si -0.62 -0.83 3.71; Si 3.45 0.51 1.73; Si 1.49 1.26 -3.39"}}, "cell 3": {"energy_above_the_free_gas_eV": {"r²SCAN+rVV10": -0.28, "rev-vdW-DF2": -0.24, "PBE0-D3(BJ)": -0.24, "r²SCAN": -0.05}, "r²SCAN+rVV10": {"zero-point_energy_above_the_free_gas's_eV": 0.01, "gas's_wavenumbers_per_cm": [40, 50, 100], "nearest_contacts_Å": "Ar···O 3.22, Ar···O 3.24, Ar···O 3.30, Ar···N 3.36, Ar···O 3.37, Ar···O 3.41", "gas's_Bader_charge": 0.0, "from_its_centre_to_the_untouched_film's_nearest_atom_Å": 3.21, "film's_largest_move_Å": "O 0.02", "film's_strain_energy_eV": 0.0, "film's_bonds_changed": "none", "film's_atoms_within_4_Å_of_that_centre": "O 0.45 0.20 3.18; O 2.25 0.02 -2.33; O -2.75 1.81 -0.19; N 0.90 -2.22 -2.36; O -1.85 1.53 2.37; O 0.80 2.80 1.78; O -1.16 -3.33 -0.66; N -2.67 -2.14 1.21; Si -0.62 -2.93 -2.11; Si -1.10 0.59 3.46; O -1.72 -1.87 -2.68; Si 1.36 -0.94 -3.35; Si -2.48 2.53 1.26; O -3.63 -0.57 -0.88; Si -1.54 -3.41 0.88; O 3.85 -0.02 -0.18; O -0.23 -3.45 1.84"}}, "cell 4": {"energy_above_the_free_gas_eV": {"r²SCAN+rVV10": -0.03, "rev-vdW-DF2": 0.08, "PBE0-D3(BJ)": 0.04, "r²SCAN": 0.23}, "r²SCAN+rVV10": {"zero-point_energy_above_the_free_gas's_eV": 0.02, "gas's_wavenumbers_per_cm": [60, 100, 160], "nearest_contacts_Å": "Ar···O 2.81, Ar···O 2.99, Ar···O 3.04, Ar···O 3.06, Ar···O 3.11, Ar···O 3.16", "gas's_Bader_charge": 0.0, "from_its_centre_to_the_untouched_film's_nearest_atom_Å": 2.66, "film's_largest_move_Å": "O 0.16", "film's_strain_energy_eV": 0.05, "film's_bonds_changed": "none", "film's_atoms_within_4_Å_of_that_centre": "O 1.80 1.48 1.56; O -1.91 -0.93 -2.11; O 1.01 -1.21 -2.60; O -3.04 -0.28 0.16; O -0.66 -2.88 -0.99; O -2.19 1.66 1.56; O 0.91 -2.86 1.15; Si 1.68 0.49 2.86; O 1.24 1.60 -2.69; Si -3.06 -0.04 -1.44; Si -0.39 -3.52 0.44; Si 0.92 0.21 -3.46; O 2.97 1.84 -0.92; Si 2.68 2.43 0.54; Si -1.95 -2.54 -1.89; O -0.69 3.56 0.90; N 2.29 -1.14 2.74; Si -3.47 0.74 1.36; O -3.05 1.54 -1.77; N 0.26 0.34 3.82; O -0.62 0.43 -3.86; Si 1.37 -2.58 2.68; N -1.82 -3.26 1.37"}}, "cell 5": {"energy_above_the_free_gas_eV": {"r²SCAN+rVV10": -0.1, "rev-vdW-DF2": -0.02, "PBE0-D3(BJ)": -0.04, "r²SCAN": 0.15}, "r²SCAN+rVV10": {"zero-point_energy_above_the_free_gas's_eV": 0.02, "gas's_wavenumbers_per_cm": [60, 90, 140], "nearest_contacts_Å": "Ar···O 2.94, Ar···O 2.94, Ar···O 3.17, Ar···O 3.19, Ar···N 3.23, Ar···O 3.27", "gas's_Bader_charge": 0.0, "from_its_centre_to_the_untouched_film's_nearest_atom_Å": 2.85, "film's_largest_move_Å": "O 0.09", "film's_strain_energy_eV": 0.03, "film's_bonds_changed": "none", "film's_atoms_within_4_Å_of_that_centre": "O 0.93 -2.77 -0.32; O -1.68 2.00 -1.35; O 2.55 1.87 0.23; O -3.17 0.05 -0.38; N 1.41 -1.31 2.59; O 1.47 1.36 2.58; Si -2.70 0.79 -1.75; O 2.20 0.42 -2.45; Si 0.73 0.13 3.32; O -0.91 0.17 3.30; O 0.39 3.39 -0.26; O -2.09 -0.40 -2.68; Si 2.51 -2.73 -0.63; O 3.21 -1.90 0.52; Si 2.88 1.61 1.83; Si 2.04 3.13 -0.60; Si -0.05 -3.79 0.48; Si -1.13 3.49 -1.10; Si 3.05 -1.32 2.00; O -0.33 -3.37 2.04"}}}, "run_times": ["r²SCAN+rVV10 relaxation and vibrations of the free gas, in VASP (1 atoms): 98 s on 16 vCPUs (Intel Xeon).", "single points in r²SCAN+rVV10, then rev-vdW-DF2, then r²SCAN, then PBE0-D3(BJ), in VASP, 16 runs (1 to 111 atoms): 177 to 1,511 s each on 16 vCPUs (AMD EPYC, Intel Xeon).", "r²SCAN+rVV10 relaxation of the film alone, in VASP, 10 runs (110 atoms): 214 to 443 s each on 16 vCPUs (AMD EPYC, Intel Xeon).", "the search for sites and paths with the learned potential PET-MAD-S 1.6, 5 runs (111 atoms): 913 to 5,349 s each on 16 vCPUs (AMD EPYC).", "r²SCAN+rVV10 relaxation of the gas at a site, in VASP, 16 runs (111 atoms): 150 to 462 s each on 16 vCPUs (AMD EPYC, Intel Xeon).", "r²SCAN+rVV10 search for the saddle at a top, in VASP, 14 runs (111 atoms): 314 to 745 s each on 16 vCPUs (AMD EPYC, Intel Xeon).", "r²SCAN+rVV10 relaxations from both sides of the highest top, in VASP, 5 runs (111 atoms): 970 to 2,164 s each on 16 vCPUs (AMD EPYC, Intel Xeon).", "single points in r²SCAN+rVV10, in VASP, 10 runs (110 atoms): 213 to 323 s each on 16 vCPUs (AMD EPYC, Intel Xeon).", "r²SCAN+rVV10 vibrations of the gas in the held film, in VASP, 10 runs (111 atoms): 316 to 703 s each on 16 vCPUs (AMD EPYC, Intel Xeon)."]}